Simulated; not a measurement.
{"series": "Loss of Cp from FeCp(CO)2Z as a radical, in the gas", "what_changes": "the ligand Z, which stays", "about": "These values are gathered from the members' own records, and the series may have further members that aren't given here. A pair of members is compared in the methods that have both. The methods disagree on it if two put it in opposite orders, each by more than any stated margin, and it's otherwise too close to tell if one is within that margin. Signs are counted likewise. A percentage is null where the mean size is within the margin. Agreement between methods doesn't show that they're right.", "quantities": [{"quantity": "the reaction's enthalpy at 298 K, in kJ/mol", "methods_and_checks": ["Single points, in Gaussian bases, on PBE0-D3(BJ) structures, with shared vibrational and spin–orbit terms. CCSD(T) is in a triple-zeta basis, with MP2's correction to quadruple zeta. A member may never have been made. The check that follows covers only the members that are marked as within it. On 30 measured transition metals' bond enthalpies (nearly all to F, Cl or methyl, and none of them to Zr or Hf), ωB97M-V is off by a mean of 18 kJ/mol (4.8%), and passes the marks that were set beforehand."], "members": [{"member": "FeCpH(CO)2 (Z = H)", "note": "ωB97M-V's reaction energy is 98 kJ/mol below CCSD(T)'s 517 (both electronic), so the main value is unsure. The methods disagree on the spin of FeH(CO)2: the doublet is lower in r²SCAN-D4 and ωB97M(2). Every value is for the quartet. CCSD(T) is unsure for FeCpH(CO)2, whose T1 diagnostic is 0.051. CCSD(T) is unsure for FeH(CO)2, whose T1 diagnostic is 0.043. Its own record has more doubts.", "ωB97M-V": 392.8, "PBE0-D3(BJ)": 388.9, "r²SCAN-D4": 454.0, "ωB97M(2)": 638.8, "CCSD(T)": 491.3}, {"member": "FeCpMe(CO)2 (Z = Me)", "note": "ωB97M-V's reaction energy is 99 kJ/mol below CCSD(T)'s 466 (both electronic), so the main value is unsure. The methods disagree on the spin of FeMe(CO)2: the doublet is lower in r²SCAN-D4 and ωB97M(2). Every value is for the quartet. CCSD(T) is unsure for FeCpMe(CO)2, whose T1 diagnostic is 0.051. CCSD(T) is unsure for FeMe(CO)2, whose T1 diagnostic is 0.041. Its own record has more doubts.", "ωB97M-V": 341.8, "PBE0-D3(BJ)": 332.3, "r²SCAN-D4": 394.3, "ωB97M(2)": 583.8, "CCSD(T)": 440.9}, {"member": "FeCpEt(CO)2 (Z = Et)", "note": "ωB97M-V's reaction energy is 51 kJ/mol below CCSD(T)'s 392 (both electronic), so the main value is unsure. CCSD(T) is unsure for FeCpEt(CO)2, whose T1 diagnostic is 0.049. CCSD(T) is unsure for FeEt(CO)2, whose T1 diagnostic is 0.048. Its own record has more doubts.", "ωB97M-V": 319.1, "PBE0-D3(BJ)": 297.7, "r²SCAN-D4": 314.3, "ωB97M(2)": 424.0, "CCSD(T)": 370.5}, {"member": "FeCp(SiH3)(CO)2 (Z = SiH3, silyl)", "note": "ωB97M-V's reaction energy is 64 kJ/mol below CCSD(T)'s 498 (both electronic), so the main value is unsure. The methods disagree on the spin of Fe(SiH3)(CO)2: the quartet is lower in PBE0-D3(BJ). Every value is for the doublet. CCSD(T) is unsure for FeCp(SiH3)(CO)2, whose T1 diagnostic is 0.051. CCSD(T) is unsure for Fe(SiH3)(CO)2, whose T1 diagnostic is 0.053. Its own record has more doubts.", "ωB97M-V": 413.7, "PBE0-D3(BJ)": 404.5, "r²SCAN-D4": 423.7, "ωB97M(2)": 562.0, "CCSD(T)": 477.3}, {"member": "FeCpCl(CO)2 (Z = Cl)", "note": "ωB97M-V's reaction energy is 82 kJ/mol below CCSD(T)'s 363 (both electronic), so the main value is unsure. The methods disagree on the spin of FeCl(CO)2: the doublet is lower in r²SCAN-D4 and ωB97M(2). Every value is for the quartet. CCSD(T) is unsure for FeCpCl(CO)2, whose T1 diagnostic is 0.049. Its own record has more doubts.", "ωB97M-V": 260.7, "PBE0-D3(BJ)": 246.7, "r²SCAN-D4": 301.9, "ωB97M(2)": 460.7, "CCSD(T)": 342.2}, {"member": "FeCpI(CO)2 (Z = I)", "note": "ωB97M-V's reaction energy is 96 kJ/mol below CCSD(T)'s 394 (both electronic), so the main value is unsure. The methods disagree on the spin of FeI(CO)2: the doublet is lower in r²SCAN-D4 and ωB97M(2). Every value is for the quartet. CCSD(T) is unsure for FeCpI(CO)2, whose T1 diagnostic is 0.049. Its own record has more doubts.", "ωB97M-V": 278.9, "PBE0-D3(BJ)": 271.5, "r²SCAN-D4": 327.1, "ωB97M(2)": 501.9, "CCSD(T)": 374.7}], "agreement": {"margin": 4.0, "all methods": {"on_each_member's_sign": {"agree": 6, "disagree": 0}, "on_each_pair's_order": {"agree": 11, "disagree": 4}}, "PBE0-D3(BJ) against ωB97M-V": {"on_each_member's_sign": {"agree": 6, "disagree": 0}, "on_each_pair's_order": {"agree": 15, "disagree": 0}, "mean_difference": -10.9, "mean_absolute_difference_as_percent_of_the_mean_size": 3.3, "mean_absolute_difference_in_changes_between_members_as_percent_of_their_mean_size": 9.5}, "r²SCAN-D4 against ωB97M-V": {"on_each_member's_sign": {"agree": 6, "disagree": 0}, "on_each_pair's_order": {"agree": 13, "disagree": 2}, "mean_difference": 34.7, "mean_absolute_difference_as_percent_of_the_mean_size": 10.9, "mean_absolute_difference_in_changes_between_members_as_percent_of_their_mean_size": 41.1}, "ωB97M(2) against ωB97M-V": {"on_each_member's_sign": {"agree": 6, "disagree": 0}, "on_each_pair's_order": {"agree": 11, "disagree": 4}, "mean_difference": 194.0, "mean_absolute_difference_as_percent_of_the_mean_size": 58.0, "mean_absolute_difference_in_changes_between_members_as_percent_of_their_mean_size": 89.4}, "CCSD(T) against ωB97M-V": {"on_each_member's_sign": {"agree": 6, "disagree": 0}, "on_each_pair's_order": {"agree": 13, "disagree": 2}, "mean_difference": 81.6, "mean_absolute_difference_as_percent_of_the_mean_size": 24.4, "mean_absolute_difference_in_changes_between_members_as_percent_of_their_mean_size": 31.7}}}]}